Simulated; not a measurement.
{"material": "rock-salt MgO, as a (001) film clamped to the lattice of NbN", "wanted": "its permittivity, soft modes and gap, as a capacitor's dielectric", "series": ["rock-salt MgO, as a (001) film clamped to the lattice of an electrode: the electrode changes", "rock-salt MgO, as a (hkl) film clamped to the lattice of NbN: the film's plane changes"], "method": "Plane-wave PAW DFT in VASP 6.6.1 (a patched build, r10), at 0 K and without spin, in a neutral periodic cell, Mg₈O₈. It has a cutoff of 600 eV, mostly the GW potentials, a correction for Pulay stress, and 32 k-points, moved a quarter of a step off Γ. The learned potential PET-MAD searched for distortions from 33 shaken starts, and PBEsol relaxed its lowest minimum. Each functional relaxed the atoms and the lattice itself, and went on downhill wherever a vibration at Γ was unstable, alone or with a strain, whose stiffness was taken from the learned potential. So only distortions with this cell's period were tried. The film is a bulk cell with no surfaces, which can stretch and shear out of its plane. Its strain is counted from the stress-free cell's lattice in the same functional, made cubic at its own volume, and is positive in tension. The electrode gives only its lattice, which is relaxed in that functional without spin. The misfit is between the two crystals' lattices, each averaged to its ideal phase's symmetry. Force constants are by central differences: along all 45 directions in PBEsol, and along the soft and polar ones (3 in r²SCAN+rVV10 and 3 in the LDA) in the others, with PBEsol's between the rest. Optical permittivities and Born charges are by perturbation theory, which VASP doesn't have for meta-GGAs. So each permittivity that is labelled r²SCAN+rVV10 has that functional's structure and forces, but PBEsol's optical part and Born charges on that structure. For fields of 1 MV/cm, the atoms are relaxed at fixed strain under the field's forces on their zero-field Born charges, with the symmetry that the field leaves. Gaps are on a finer mesh through Γ. A hybrid's is for the r²SCAN+rVV10 structure, as PBEsol's gap there plus the hybrid's change from it on a coarse mesh. The dielectric-dependent hybrid is PBE0 with its share of exact exchange set to 1 over PBEsol's mean optical permittivity there. G₀W₀'s gap is likewise PBEsol's plus its change, from PBEsol's orbitals in the primitive cell, with full-frequency screening and the basis extrapolated from cutoffs of 250 and 400 eV.", "definitions": "Permittivities are relative and at fixed strain, for one domain with classical ions at 0 K, and have no part from moving walls, hopping defects or carriers. a, b and c are the conventional axes of the ideal rock-salt structure, as this cell deforms them. Where it shears them, values along a, b and c are along the three perpendicular directions that lie nearest to them. A mean is a third of the trace. A numerical range is for every force constant being 0.1 eV/Å² stiffer or softer, and a permittivity is given as over a value where a direction that carries a dipole is too flat to resolve. The permittivity between two fields is the change in electric displacement over the change in field, each applied to the relaxed cell. An axis's soft mode is the lowest transverse vibration that gives at least a tenth of the ions' permittivity along it, or else the one that gives most. Where several give about a tenth, a slight change in the forces can change which that is. Even with no strain, a film's plane can split equal vibrations, and so their share. A negative frequency is an imaginary one. A polar distortion is one that allows a polarisation which the ions on their ideal sites wouldn't, and may be only a dopant's off-centring. Shifts are from the nearest ideal sites, less the anions' mean shift. Their polarisation has no part from the electrons, and includes that of the atoms that move around a dopant or vacancy, which isn't ferroelectricity. Space groups hold within 0.012 Å, and coordinations are Hoppe's effective ones. A cell's framework is the bonds of the cations on Mg's sites, up to 1.3 times each one's mean length. The cell counts as its phase while it keeps most of the ideal framework's bonds, gains few others, and keeps roughly its shape, so it may be tilted, distorted, or rebuilt around a dopant.", "known_errors": ["Against measurements, where the first method is judged by marks that were set beforehand. In these checks alone, a cell with any polar distortion counts as having a 1/ε of 0, since none of the measured crystals is ferroelectric.", "1/ε of rock-salt oxides at room temperature, in r²SCAN+rVV10, PBEsol and the LDA: 4 values are off by a mean 20%, 32% and 29%, or with signs −18%, −32% and −27% (mark 20%). That passes.", "1/ε between undoped oxides or their axes, in r²SCAN+rVV10, PBEsol and the LDA: 20 changes are off by 23%, 24% and 26% of their mean size (mark 50%); the sign is right in 20, 20 and 20 of 20 (mark 80%). That passes. Scored again afterwards, with each polar cell's own permittivity: 20 changes are off by 24%, 26% and 26% of their mean size; the sign is right in 20, 19 and 20 of 20.", "Anatase's soft mode under strain, with no measurement on strained rutile, in r²SCAN+rVV10, PBEsol and the LDA: 3 changes are off by 113%, 121% and 62% of their mean size (mark 50%); the sign is right in 3, 3 and 3 of 3 (mark 100%). That misses.", "The permittivity in a field has no check against measurements for such oxides.", "Undoped oxides' soft modes at room temperature, in r²SCAN+rVV10, PBEsol and the LDA: 11 values are off by a mean 17%, 27% and 15%, or with signs −14%, −27% and −9% (mark 15%). That misses.", "Lattice constants from rutile to RuO₂, IrO₂ and SnO₂, in r²SCAN+rVV10, PBEsol and the LDA: 6 changes are off by 10%, 17% and 16% of their mean size (mark 20%); the sign is right in 6, 6 and 6 of 6 (mark 100%). That passes.", "Undoped oxides' lattice constants at room temperature, in r²SCAN+rVV10, PBEsol and the LDA: 12 values are off by a mean 0.2%, 0.3% and 1.2%, or with signs −0.2%, −0.3% and −1.2% (mark 0.5%). That passes.", "Undoped oxides' optical permittivity, which for the first method is PBEsol's on its structure, in r²SCAN+rVV10, PBEsol and the LDA: 7 values are off by a mean 15%, 16% and 15%, or with signs 15%, 16% and 15% (mark 10%). That misses.", "Undoped oxides' gaps, mostly optical ones, in HSE06, the dielectric-dependent hybrid, r²SCAN+rVV10, PBEsol and the LDA: 18 values are off by a mean 8%, 6%, 29%, 42% and 40%, or with signs −2.6%, 3.0%, −29%, −42% and −40% (mark 10%); 11 changes are off by 38%, 20%, 38%, 48% and 43% of their mean size (mark 50%); the sign is right in 10, 11, 10, 9 and 10 of 11 (mark 80%). That passes.", "Measured films of about Mg₁₃Be₃O₁₆ have a permittivity of 18 (Lee and others), nearly twice MgO's, which this method misses: r²SCAN+rVV10 gives about 9.6, against MgO's 9.5.", "A finer k-mesh moved a soft mode's force constant by up to 0.1 eV/Å² in rutile, anatase and SrTiO₃, which is about 3% of a permittivity of 100, and 30% of one of 1,000. Equivalent axes can differ by as much. Four cases were repeated whole on finer meshes, which moved their gaps by under 1%.", "In the first 63 repeats in Quantum ESPRESSO, with other potentials, PBEsol's 1/ε differed by a median 3%. Soft crystals differed more: KTaO₃'s permittivity was about 330 here and 2,500 there, and BaO's 109 and 75.", "The learned potential slightly favours polar forms. Of the first 135 cells that were searched again from another seed, two ended lower, by 1 and 4 meV per formula unit. "], "static_permittivity_normal_to_the_film": {"r²SCAN+rVV10": 6.75, "PBEsol": 7.49, "LDA": 6.86}, "static_permittivity_along_a_b_c": {"r²SCAN+rVV10": [20.6, 20.6, 6.75], "PBEsol": [18.2, 18.2, 7.49], "LDA": [18.8, 18.8, 6.86]}, "mean_static_permittivity": {"r²SCAN+rVV10": 16.0, "PBEsol": 14.6, "LDA": 14.8}, "optical_permittivity_along_a_b_c": {"PBEsol on the r²SCAN+rVV10 structure": [3.32, 3.32, 3.12], "PBEsol": [3.3, 3.3, 3.15], "LDA": [3.25, 3.25, 3.07]}, "normal to the film": {"static_permittivity's_numerical_range": {"r²SCAN+rVV10": [6.73, 6.77], "PBEsol": [7.47, 7.52], "LDA": [6.84, 6.88]}, "permittivity_between_fields_of_±1_MV_per_cm": {"r²SCAN+rVV10": 6.74, "PBEsol": 7.5, "LDA": 6.85}, "polarisation_gained_in_each_field_uC_per_cm2": {"r²SCAN+rVV10": [0.51, 0.51], "PBEsol": [0.58, 0.58], "LDA": [0.52, 0.52]}, "energy_stored_in_each_field_J_per_cm3": {"r²SCAN+rVV10": [0.25, 0.25], "PBEsol": [0.29, 0.29], "LDA": [0.26, 0.26]}}, "soft_mode_along_a_b_c_per_cm": {"r²SCAN+rVV10": [246, 246, 518], "PBEsol": [264, 264, 476], "LDA": [261, 261, 511]}, "its_share_of_the_ions'_permittivity": {"r²SCAN+rVV10": [1.0, 1.0, 1.0], "PBEsol": [1.0, 1.0, 1.0], "LDA": [1.0, 1.0, 1.0]}, "the_cell's_lowest_and_highest_optical_vibration_per_cm": {"PBEsol": [212, 568]}, "gap_eV": {"r²SCAN+rVV10": 4.91, "PBEsol": 4.05, "LDA": 4.3, "HSE06": 5.78, "dielectric-dependent hybrid": 7.1, "G₀W₀": 6.8}, "dielectric-dependent_hybrid's_share_of_exact_exchange": 0.308, "space_group": {"r²SCAN+rVV10": "I4/mmm", "PBEsol": "I4/mmm", "LDA": "I4/mmm"}, "a_b_c_A": {"r²SCAN+rVV10": [4.405, 4.405, 4.075], "PBEsol": [4.381, 4.381, 4.117], "LDA": [4.358, 4.358, 4.06]}, "angles_deg": {"r²SCAN+rVV10": [90.0, 90.0, 90.0], "PBEsol": [90.0, 90.0, 90.0], "LDA": [90.0, 90.0, 90.0]}, "volume_per_formula_unit_A3": {"r²SCAN+rVV10": 19.77, "PBEsol": 19.76, "LDA": 19.28}, "mean_polar_shift_of_Mg_along_a_b_c_A": {"r²SCAN+rVV10": [0.0, 0.0, 0.0], "PBEsol": [0.0, 0.0, 0.0], "LDA": [0.0, 0.0, 0.0]}, "as_a_film": {"normal_along_a_b_c": [0.0, 0.0, 1.0], "electrode's_a_A": {"r²SCAN+rVV10": [4.405], "PBEsol": [4.381], "LDA": [4.358]}, "strain_of_a_that_sets_the_plane_percent": {"r²SCAN+rVV10": [5.2], "PBEsol": [4.06], "LDA": [4.72]}, "mean_stress_in_the_plane_GPa": {"r²SCAN+rVV10": 13.7, "PBEsol": 10.4, "LDA": 13.0}, "energy_over_the_stress-free_cell_meV_per_formula_unit": {"r²SCAN+rVV10": 93.3, "PBEsol": 54.3, "LDA": 77.7}}, "what_explains_them_in_r²SCAN+rVV10": {"by_element": {"Mg": {"mean_bond_A": 2.13, "shortest_bond_A": 2.038, "coordination": 5.7, "largest_shift_A": 0.0, "mean_PBEsol_born_charge_along_a_b_c_e": [2.01, 2.01, 1.94]}, "O": {"largest_shift_A": 0.0, "mean_PBEsol_born_charge_along_a_b_c_e": [-2.01, -2.01, -1.94]}}, "framework's_bonds": {"ideal": 48, "lost": 0, "new": 0}, "valence_edge": {"over_the_mean_potential_at_the_oxygen_cores_eV": 121.38, "elements'_shares": {"O": 0.99}}, "conduction_edge": {"over_the_mean_potential_at_the_oxygen_cores_eV": 126.29, "elements'_shares": {"Mg": 0.5, "O": 0.5}}}, "changes": {"from": "rock-salt MgO, as a (001) film at 0% biaxial strain", "1000 over the static permittivity normal to the film": {"r²SCAN+rVV10": 42.2, "PBEsol": 34.4, "LDA": 39.5, "methods_agree_on_the_sign": "yes"}, "1000 over the mean static permittivity": {"r²SCAN+rVV10": -43.2, "PBEsol": -30.7, "LDA": -38.8, "methods_agree_on_the_sign": "yes"}, "the permittivity between fields of ±1 MV/cm normal to the film": {"r²SCAN+rVV10": -2.67, "PBEsol": -2.6, "LDA": -2.58, "methods_agree_on_the_sign": "yes"}, "the gap, in eV": {"r²SCAN+rVV10": -0.84, "PBEsol": -0.6, "LDA": -0.75, "HSE06": -0.88, "dielectric-dependent hybrid": -1.01, "G₀W₀": -1.0, "methods_agree_on_the_sign": "yes"}}, "r²SCAN+rVV10_structure": {"cell_A": [[4.405, 0.0, 4.075], [0.0, 4.405, 4.075], [0.0, -4.405, 4.075]], "fractional_positions": {"Mg": "0.0000 0.0000 0.5000; 0.0000 0.0000 0.0000; 0.0000 0.5000 0.0000; 0.5000 0.0000 0.0000; 0.5000 0.0000 0.5000; 0.0000 0.5000 0.5000; 0.5000 0.5000 0.0000; 0.5000 0.5000 0.5000", "O": "0.0000 0.2500 0.2500; 0.5000 0.2500 0.7500; 0.0000 0.2500 0.7500; 0.5000 0.7500 0.2500; 0.0000 0.7500 0.7500; 0.5000 0.2500 0.2500; 0.0000 0.7500 0.2500; 0.5000 0.7500 0.7500"}}, "run_times": ["a search with the learned potential PET-MAD, 3 runs (8 to 16 atoms): 26 to 42 s each on 16 vCPUs (AMD EPYC).", "PBEsol relaxation in VASP, 5 runs (8 to 16 atoms): 27 to 451 s each on 16 vCPUs (AMD EPYC, Intel Xeon).", "PBEsol forces on displaced atoms in VASP, 2 runs (16 atoms): 86 to 242 s each on 16 vCPUs (AMD EPYC).", "r²SCAN+rVV10 relaxation in VASP, 3 runs (8 to 16 atoms): 407 to 963 s each on 16 vCPUs (AMD EPYC, Intel Xeon).", "PBEsol permittivity and Born charges by perturbation theory in VASP, 3 runs (16 atoms): 111 to 154 s each on 16 vCPUs (AMD EPYC, Intel Xeon).", "r²SCAN+rVV10 forces on displaced atoms in VASP, 3 runs (16 atoms): 226 to 383 s each on 16 vCPUs (AMD EPYC).", "r²SCAN+rVV10 relaxation under constant forces in VASP (16 atoms): 284 s on 16 vCPUs (AMD EPYC).", "r²SCAN+rVV10 levels on a fine mesh in VASP (16 atoms): 106 s on 16 vCPUs (AMD EPYC).", "PBEsol relaxation under constant forces in VASP (16 atoms): 70 s on 16 vCPUs (AMD EPYC).", "PBEsol levels on a fine mesh in VASP, 3 runs (16 atoms): 38 to 54 s each on 16 vCPUs (AMD EPYC, Intel Xeon).", "LDA relaxation in VASP, 3 runs (8 to 16 atoms): 36 to 536 s each on 16 vCPUs (AMD EPYC, Intel Xeon).", "LDA forces on displaced atoms in VASP, 2 runs (16 atoms): 42 to 117 s each on 16 vCPUs (AMD EPYC).", "LDA permittivity and Born charges by perturbation theory in VASP (16 atoms): 215 s on 16 vCPUs (AMD EPYC).", "LDA relaxation under constant forces in VASP (16 atoms): 43 s on 16 vCPUs (AMD EPYC).", "LDA levels on a fine mesh in VASP (16 atoms): 40 s on 16 vCPUs (Intel Xeon).", "HSE06 single point in VASP, 2 runs (16 atoms): 133 to 140 s each on 32 vCPUs (AMD EPYC).", "dielectric-dependent hybrid single point in VASP (16 atoms): 90 s on 32 vCPUs (AMD EPYC).", "PBEsol levels corrected by G₀W₀ in VASP (2 atoms): 96 s on 32 vCPUs (Intel Xeon)."]}